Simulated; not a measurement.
{"formula": "Sc2O3", "space_group": "Ia-3", "property": "the electronic and static permittivities, Born charges and optical vibrations at Γ", "method": {"name": "the dielectric response, starting from the crystal as relaxed in PBE0", "program": "our DFT code", "run_in": "PBE0", "as_run": ["Our DFT code calculated the response to a field and the vibrations at Γ by perturbation theory in PBE0, for the relaxed crystal. The force constants come from a coarser k-mesh than usual, and are corrected by the change that r²SCAN shows between the two."], "by_quantity": ["birefringence: PBE0, of the electrons alone, at long wavelengths; in size", "refractive index: PBE0, of the electrons alone, at long wavelengths"], "in_general": "Perturbation theory gives the electronic permittivity and, except in most magnets, the Born charges. Where it can't take the ground state's functional, another stands in. Harmonic vibrations give the ions' part. Against measurements, r²SCAN's electronic permittivity was typically 5% off (HSE06's 2%), at worst 31% high or 66% low, and the top frequency 3%. Across 120 crystals, r²SCAN's static permittivity was typically 4% off below 20, and 21% above. Our DFT code gives the electrons' response and force constants. A repeat uses VASP. Our own scripts take slopes where runs give only forces or Berry phases, impose symmetry and sum rules, find the modes, and apply Gonze and Lee's formulas."}, "notes": ["Our DFT code calculated the response to a field and the vibrations at Γ by perturbation theory in PBE0, for the relaxed crystal. The force constants come from a coarser k-mesh than usual, and are corrected by the change that r²SCAN shows between the two."], "values": {"electronic_permittivity": 3.9, "static_permittivity": 14.7, "refractive_index": 1.975, "birefringence": 0, "lowest_optical_vibration_at_Γ_in_cm⁻¹": 170, "highest_vibration_at_Γ_without_the_longitudinal_shift_in_cm⁻¹": 675, "highest_vibration_at_Γ_with_the_longitudinal_shift_in_cm⁻¹": 732}, "structure": {"cell": {"a": 9.823}, "sites": [["Sc", "8a", 0, 0, 0], ["Sc", "24d", 0.2858, 0, 0.25], ["O", "48e", 0.0957, 0.1413, 0.6313]], "relaxed_in": "PBE0", "starting_structure": "a measured one from the Crystallography Open Database"}, "notes_on_the_results": {"notes": ["Electronic permittivity ε∞, with the ions held: 3.90. Well below the gap and above the vibrations, the mean gives a refractive index of 1.975.", "Born charges in e, as means over directions: Sc1 +3.76 (principal values +2.88, +4.21 and +4.21), Sc2 +3.65 (principal values +3.29, +3.50 and +4.15), O −2.45 (principal values −2.92, −2.27 and −2.16).", "Static permittivity, with the ions free and the cell held: 14.7. Of the 10.8 that the ions add to the mean, 3.40 comes from the vibration at 357 cm⁻¹ (kinetic energy 79% O and 21% Sc), 3.00 from that at 407 cm⁻¹ (73% O and 27% Sc) and 1.66 from that at 373 cm⁻¹ (53% O and 47% Sc). The lowest vibration that adds 0.1 or more is at 254 cm⁻¹ (94% Sc), and adds 0.32. The polar vibrations' mean frequency, weighted by what each adds and taken over inverse squares, is 359 cm⁻¹.", "Optical vibrations at Γ, without the longitudinal shift, run from 170 to 675 cm⁻¹, and number 117. The lowest one's kinetic energy is 87% Sc and 13% O, and the highest one's 89% O and 11% Sc. With the field that a long polar wave brings, the highest frequency in any direction is 732 cm⁻¹, and that vibration's kinetic energy is 69% O and 31% Sc."]}, "run_times": {"this_calculation": ["Our DFT code, PBE0 DFPT Γ-point phonons with their ground state (40 atoms, 2×2×2 k-mesh): 21 min on 16 vCPUs (AMD EPYC).", "Our DFT code, r²SCAN DFPT Γ-point phonons with their ground state, 2 runs (40 atoms): 2.6 min (2×2×2 k-mesh) and 4.9 min (3×3×3 k-mesh) on 16 vCPUs (AMD EPYC).", "Our DFT code, PBE0 single point (40 atoms, 2×2×2 k-mesh): 46 s on 16 vCPUs (AMD EPYC).", "Our DFT code, PBE0 DFPT permittivity and Born charges with their ground state (40 atoms, 2×2×2 k-mesh): 3.2 min on 16 vCPUs (AMD EPYC).", "Together these used 8.5 vCPU-hours."]}}